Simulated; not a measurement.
{"formula": "Sc2ZrGa3", "space_group": "Cmmm", "property": "electric field gradients and quadrupole couplings", "method": {"name": "r²SCAN", "program": "dft", "known_error": "In our tests on 74 crystals, 83 quadrupole couplings of various elements lay typically 10% from the measured ones, and within 25% four times in five, though small ones can be far off."}, "notes": ["The gradients are for atoms at rest. Vzz is the tensor's principal value of largest size. A coupling is the size of eQVzz/h, for the isotope's tabulated quadrupole moment Q (Stone, IAEA, INDC(NDS)-0833, 2021). A site's number counts its element's sites in the structure's order."], "caution": "Some of these results are doubtful; see the notes after them.", "structure": {"cell": {"a": 4.853, "b": 14.511, "c": 3.189}, "sites": [["Sc", "4i", 0, 0.3349, 0], ["Zr", "2a", 0, 0, 0], ["Ga", "2c", 0.5, 0, 0.5], ["Ga", "4j", 0, 0.169, 0.5]], "relaxed_in": "r²SCAN", "starting_structure": "a calculated one from the Alexandria database"}, "values": {"sites": {"Sc": {"Vzz_1e21_V_per_m2": -0.27, "asymmetry": 0.6, "isotope": "45Sc", "quadrupole_coupling_size_MHz": 1.43, "highest_NQR_line_MHz": 0.294}, "Zr": {"Vzz_1e21_V_per_m2": -2.29, "asymmetry": 0.68, "isotope": "91Zr", "quadrupole_coupling_size_MHz": 9.75, "highest_NQR_line_MHz": 2.72}, "Ga1": {"Vzz_1e21_V_per_m2": -3.36, "asymmetry": 0.25, "Vzz_axis": "along a", "isotope": "69Ga", "quadrupole_coupling_size_MHz": 13.9, "highest_NQR_line_MHz": 7.02}, "Ga2": {"Vzz_1e21_V_per_m2": -1.71, "asymmetry": 0.16, "Vzz_axis": "along b", "isotope": "69Ga", "quadrupole_coupling_size_MHz": 7.06, "highest_NQR_line_MHz": 3.54}}}, "ground_state": {"method": "r²SCAN", "program": "dft", "energy_above_hull_meV_per_atom": 129, "magnetic_order": "none"}, "notes_on_the_results": {"notes": ["By Löwdin's projections, Ga1's p orbital along the axis of Vzz holds 0.83 electrons, and the two across it 0.79 each on average; Ga2's p orbital along the axis of Vzz holds 0.83 electrons, and the two across it 0.80 each on average. These counts move charge from anions to cations, so they compare only between sites with like neighbours, and to about 0.03 electron. In our tests an imbalance of under 0.2 electron followed the gradient poorly.", "At Sc and Zr, a coarser mesh of k-points may change the gradient by up to a quarter, or by 0.04 × 10²¹ V/m² where it is small."]}, "run_times": {"this_property": ["r²SCAN single point with electric field gradients (6 atoms, 3,456 k-points): 12 s on 16 vCPUs (AMD EPYC).", "r²SCAN single point with electric field gradients (6 atoms, 1,650 k-points): 27 s on 4 vCPUs (AMD EPYC).", "r²SCAN single point (6 atoms, 780 k-points): 17 s on 4 vCPUs (AMD EPYC).", "Together these used 6.1 vCPU-minutes."]}}